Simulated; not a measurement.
{"film": "amorphous InGaZnO₄ of low density (4.75 g/cm³)", "defect": "one H in an oxygen vacancy", "method": "Plane-wave PAW DFT in VASP 6.6.1, with the potentials In_d, Ga_d_GW, Zn, O and H, at 450 eV, in a periodic amorphous cell of about 72 metal atoms, made self-consistent at the one k-point (¼, ¼, ¼). Each run begins with a rough one in PBEsol, which in a charged cell gives a BRMIX warning, as it starts from neutral atoms. Every run is a single point at a structure that r²SCAN relaxed in our DFT code, in a cell that a learned potential had quenched. A defect's structure is a minimum from a search about one site. It needn't be the lowest there, nor its charge the stable one. The cell has one defect for about 100 O, and a uniform background cancels any charge. Its O are matched to the perfect film's by the least movement, which also names any vacant site, and a distance from the defect is from the nearest of that site and its H. r²SCAN and LAK are meta-GGAs, and HSE06 is a screened hybrid. A hyperfine coupling, as ESR or ENDOR sees it, is between the cell's one unpaired electron and a nucleus, with the atoms at rest, scalar relativity and no spin–orbit coupling. It has an isotropic (Fermi contact) part and a dipolar one, and its principal values include both. The core's polarisation is included for O, and left out for the metals. The nuclear g-factors are 5.586 for ¹H, −0.758 for ¹⁷O, 1.231 for ¹¹⁵In, 1.344 for ⁶⁹Ga and 0.350 for ⁶⁷Zn, from PySCF's table. An atom's spin is that within its own sphere, so the atoms' spins add up to less than one, and H's small sphere holds only about 37% of a neutral H atom's. The spread is the share of the atoms over which the spin lies, by the participation ratio of their spins' sizes. The pattern's standard deviation is that in field of all the ESR lines together, resolved splittings included, from the couplings of all the cell's In, Ga and H, taken as those isotopes, over all directions, at a g of 2 and in a much greater field. It isn't one line's width, and where one nucleus gives most of it, ESR may see separate lines. In, Ga and Zn count as bonded to O within 2.65, 2.35 and 2.5 Å, and to H within 2.45, 2.2 and 2.25, and H to O within 1.3.", "film's_making": "The film is modelled by 8 cubic, periodic and stoichiometric cells of 168 atoms, with no surface and no hydrogen of their own. A learned potential cooled each from a melt, at 10 K/ps from 1,900 to 700 K, in a swollen box that it then released, which left it less dense, with wider voids. r²SCAN relaxed the cells to zero pressure, though a cube keeps a shear stress of about 1 GPa, and aged them: it put a vacancy (neutral, and +2) or a proton at each O, or a hydride beside each metal atom, relaxed, undid that and relaxed again, and kept any form that was over 0.04 eV lower with no O–O or metal–metal bond. A wider search can still find lower ones. A sputtered or ALD film isn't made so, and its structure may differ.", "known_errors": "Such a form is almost never the stable one, and many sites have none. Of about 2,100, 99% lay over the mean of the two neighbouring charges in HSE06, and a neutral H atom by 1.7 to 3.2 eV. In eight small radicals in r²SCAN, each element's largest principal values were on average within 3% of those of PySCF with all electrons. In another, whose spin lies in a p orbital of O, r²SCAN's isotropic part there was 50% too large, and HSE06's 4%. At a Zn with spin in its d shell, the core's term that is left out can exceed the isotropic coupling. In six defects' cells in r²SCAN, four k-points moved the largest isotropic coupling by at most 3%, though in three the gap closed, so a larger cell, which wasn't tried, might not hold the electron so. LAK's and HSE06's values are at r²SCAN's structure, and would differ at their own. No second code has repeated a film.", "lab_check": "Against the largest principal values at ten nuclei, of interstitial Zn in ZnSe, H in CaF₂, muonium in MgO and the radicals ZnH, GaO and InO, HSE06's median miss was 5%, with eight within 30%, which passes our bars of 15% and three quarters. r²SCAN's was 5%, and LAK's 6%. But the only Ga and In among them, in GaO and InO, were 46 and 68% too small in HSE06, 30 and 44% in r²SCAN, and 10 and 12% in LAK. We found no measured coupling of a vacancy, or in a film.", "series": "Hyperfine couplings: single H atoms in oxygen vacancies in amorphous InGaZnO₄ of low density (4.75 g/cm³)", "cell": {"name": "cell 3, site 119", "atoms_with_no_defect": "In24 Ga24 Zn24 O96", "side_Å": 13.65, "film's_density_g/cm³": 4.75}, "charge": "0", "hydrogen_is": "H on metal", "metals_about_the_vacant_site_in_the_perfect_film": "InZn3", "atoms_within_4_Å_of_the_defect_or_described_below,_by_their_numbers_in_this_cell,_xyz_in_Å": "the vacant site: 0.58 0.08 0.21; H 167: 0.00 0.00 0.00; Zn 69: 0.46 1.13 -1.26; Zn 55: -0.80 1.11 1.11; In 8: 1.27 -1.95 0.10; O 138: 1.95 -0.77 1.84; Zn 59: 2.65 0.81 1.03; O 90: 2.32 1.33 -0.79; O 85: -0.84 2.49 -0.57; O 144: -1.19 -2.33 0.69; O 129: 1.38 -1.19 -2.12; O 75: -2.67 0.78 0.69; O 163: 0.07 1.26 2.79; O 76: 0.02 1.02 -3.13; Zn 70: 1.02 -0.31 3.54; O 78: 3.34 -1.78 -0.43; Zn 54: -0.08 -0.85 -3.41; In 17: 3.30 -0.34 -1.97; In 11: -2.90 2.07 -0.92; Zn 63: -0.62 -2.75 2.45; O 118: 1.10 -3.40 1.69; O 115: 0.61 -3.62 -1.17; Zn 66: 4.20 2.22 2.79; O 160: 2.62 2.52 3.90", "about_this_form": ["This form is a separate and much higher structure, and not the next lower charge's form with one electron fewer."], "electrons": "one more than O²⁻, OH⁻, H⁻ and H₂ need", "spin's_spread": {"r²SCAN": 0.047, "LAK": 0.045, "HSE06": 0.04}, "atom_with_the_most_spin_in_its_sphere": {"r²SCAN": "Zn 59", "LAK": "Zn 59", "HSE06": "Zn 59"}, "nuclei,_which_are_any_H_and_the_atoms_with_the_most_spin_or_contact_density": [{"nucleus": "¹H of atom 167", "neighbours_(and_how_many_O_each_metal_has)": "Zn at 1.75 Å (3 O), Zn at 1.76 Å (3 O), In at 2.33 Å (6 O); nearest O at 2.69 and 2.70 Å", "spin_in_s,_p_and_d": {"r²SCAN": "0.003 0.000 0.000", "LAK": "0.003 0.000 0.000", "HSE06": "0.002 0.000 0.000"}, "isotropic_coupling_MHz": {"r²SCAN": 11.9, "LAK": 9.7, "HSE06": 8.6}, "principal_values_MHz": {"r²SCAN": [10.9, 11.3, 13.4], "LAK": [8.7, 9.1, 11.3], "HSE06": [7.7, 8.0, 10.3]}}, {"nucleus": "⁶⁷Zn of atom 59", "neighbours": "O at 1.90 and 1.93 Å; nearest metal Zn at 2.74 Å", "from_the_defect_Å": 2.34, "in_the_perfect_film": "O at 1.84, 1.90, 2.05 and 2.46 Å; nearest metal Zn at 2.89 Å", "moved_from_there_Å": 0.5, "spin_in_s,_p_and_d": {"r²SCAN": "0.079 0.062 0.014", "LAK": "0.083 0.066 0.012", "HSE06": "0.087 0.065 0.014"}, "isotropic_coupling_MHz": {"r²SCAN": 362, "LAK": 365, "HSE06": 385}, "principal_values_MHz": {"r²SCAN": [349, 357, 381], "LAK": [352, 358, 385], "HSE06": [372, 378, 406]}}, {"nucleus": "⁶⁷Zn of atom 66", "neighbours": "O at 1.89, 1.95 and 2.23 Å; nearest metal Zn at 2.74 Å", "from_the_defect_Å": 4.93, "in_the_perfect_film": "O at 1.89, 1.98, 1.99 and 2.32 Å; nearest metal Zn at 2.89 Å", "moved_from_there_Å": 0.13, "spin_in_s,_p_and_d": {"r²SCAN": "0.038 0.039 0.019", "LAK": "0.037 0.040 0.018", "HSE06": "0.044 0.043 0.017"}, "isotropic_coupling_MHz": {"r²SCAN": 173, "LAK": 162, "HSE06": 189}, "principal_values_MHz": {"r²SCAN": [161, 168, 189], "LAK": [150, 156, 179], "HSE06": [177, 183, 206]}}, {"nucleus": "¹⁷O of atom 138", "neighbours_(and_how_many_O_each_metal_has)": "Zn at 1.90 Å (2 O), Zn at 1.99 Å (4 O), In at 2.21 Å (6 O)", "from_the_defect_Å": 2.29, "in_the_perfect_film": "Zn at 1.84 Å (4 O), Zn at 1.98 Å (4 O), Zn at 2.03 Å (4 O), Zn at 2.08 Å (4 O)", "moved_from_there_Å": 1.93, "spin_in_s,_p_and_d": {"r²SCAN": "0.006 0.066 0.000", "LAK": "0.006 0.070 0.000", "HSE06": "0.006 0.064 0.000"}, "isotropic_coupling_MHz": {"r²SCAN": -50.4, "LAK": -52.6, "HSE06": -50.8}, "principal_values_MHz": {"r²SCAN": [-37.2, -37.8, -76.1], "LAK": [-39.9, -40.2, -77.6], "HSE06": [-37.6, -38.4, -76.4]}}, {"nucleus": "¹⁷O of atom 160", "neighbours_(and_how_many_O_each_metal_has)": "Ga at 1.85 Å (4 O), Ga at 1.86 Å (4 O), Zn at 1.95 Å (3 O)", "from_the_defect_Å": 4.87, "in_the_perfect_film": "Ga at 1.83 Å (4 O), Ga at 1.85 Å (4 O), Zn at 1.99 Å (4 O)", "moved_from_there_Å": 0.25, "spin_in_s,_p_and_d": {"r²SCAN": "0.007 0.046 0.000", "LAK": "0.007 0.049 0.000", "HSE06": "0.008 0.044 0.000"}, "isotropic_coupling_MHz": {"r²SCAN": -66.6, "LAK": -67.6, "HSE06": -68.1}, "principal_values_MHz": {"r²SCAN": [-57.4, -57.5, -84.9], "LAK": [-58.6, -58.6, -85.5], "HSE06": [-58.8, -59.0, -86.4]}}, {"nucleus": "¹¹⁵In of atom 8", "neighbours": "O at 2.15, 2.17, 2.20, 2.21, 2.35 and 2.55 Å; H at 2.33 Å; nearest metal Ga at 3.07 Å", "from_the_defect_Å": 2.15, "in_the_perfect_film": "O at 2.06, 2.16, 2.16, 2.31, 2.34 and 2.36 Å; nearest metal Zn at 3.03 Å", "moved_from_there_Å": 0.26, "spin_in_s,_p_and_d": {"r²SCAN": "0.003 0.001 0.001", "LAK": "0.003 0.001 0.001", "HSE06": "0.003 0.001 0.001"}, "isotropic_coupling_MHz": {"r²SCAN": 91.7, "LAK": 74.4, "HSE06": 75.4}, "principal_values_MHz": {"r²SCAN": [89.9, 90.6, 94.5], "LAK": [72.5, 73.2, 77.4], "HSE06": [73.7, 74.3, 78.3]}}, {"nucleus": "¹¹⁵In of atom 17", "neighbours": "O at 2.07, 2.11, 2.11, 2.18 and 2.27 Å; nearest metal Zn at 3.28 Å", "from_the_defect_Å": 3.51, "in_the_perfect_film": "O at 2.11, 2.12, 2.14, 2.16 and 2.20 Å; nearest metal Zn at 2.97 Å", "moved_from_there_Å": 0.15, "spin_in_s,_p_and_d": {"r²SCAN": "0.002 0.000 0.000", "LAK": "0.001 0.000 0.000", "HSE06": "0.001 0.000 0.000"}, "isotropic_coupling_MHz": {"r²SCAN": 48.8, "LAK": 35.2, "HSE06": 34.6}, "principal_values_MHz": {"r²SCAN": [48.4, 48.5, 49.6], "LAK": [34.7, 34.9, 36.1], "HSE06": [34.1, 34.4, 35.4]}}], "ESR_pattern's_standard_deviation_mT": {"whole": {"r²SCAN": 13.7, "LAK": 10.3, "HSE06": 10.4}, "without_the_nucleus_that_adds_most": {"r²SCAN": 10.0, "LAK": 6.8, "HSE06": 6.9}}, "run_times": ["r²SCAN single point with spin, and hyperfine couplings, in VASP (168 atoms): 1,728 s on 16 vCPUs (Intel Xeon).", "LAK single point with spin, and hyperfine couplings, in VASP (168 atoms): 1,634 s on 16 vCPUs (Intel Xeon).", "HSE06 single point with spin, and hyperfine couplings, in VASP (168 atoms): 3,514 s on 32 vCPUs (Intel Xeon)."]}